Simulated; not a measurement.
{"material": "amorphous ZrO₂ on InGaP₂", "family": "amorphous insulators on silicon, germanium and other cubic channels", "design": {"channel": "InGaP2", "host": "Zr", "guest": null, "share": 0.4, "nitrogen": 0}, "what": "one periodic stack of amorphous ZrO₂ and InGaP₂(001), with two interfaces", "formula": "Ga24In24Zr42O96P40", "method": "A stack is periodic, with two abrupt interfaces on InGaP₂(001), and has no native oxide, interlayer, hydrogen or fixed charge. Both of the channel's faces end in Ga and In. The insulator has just enough extra anions to take the electrons of the faces' cut bonds. The channel is an unstrained, ordered cell of eight atoms, and not a random alloy. The insulator was melted and quenched between the faces by the learned potential PET-MAD, with every mass set to 25 u, under restraints that keep the channel whole, its back bonds free of anions, the anions apart and the film unpolarised. Then r²SCAN relaxed it for up to about eight steps at one k-point, with the channel's inner planes held, and lined up the two sides by the potentials at their atoms. The insulator's edges are medians over 6 cells of the glass alone, which PET-MAD quenched and r²SCAN relaxed. They are from PBE0 with 1/ε∞ of exact exchange, in one snapshot of PET-MAD's zero-point and 300 K vibrations. The channel's edges are HSE06's at r²SCAN's lattice, with the valence edge raised as spin–orbit coupling raises r²SCAN's. The code is our DFT code, but for the channel's lattice and spin–orbit shift and the glass's ε∞, which are VASP's.", "check_against_measurements": {"summary": "This method failed its check, against internal photoemission from one group on 12 channels and photoemission from seven groups on silicon. Between channels, a change in the insulator's conduction edge over the channel's valence edge was 0.68 eV off (root mean square), where 0.5 was allowed and predicting no change gives 0.70. A change of insulator was 0.69 eV off for electrons, against 0.64, and 0.87 for holes, against 0.92. Without silica, both were about twice as far off as predicting no change. Against internal photoemission, the conduction edges of insulators other than silica lay 0.5 eV too low on silicon, on average, and 0.5 eV too high on germanium. Barriers for holes were 0.7 eV too high on average, and Al₂O₃'s and HfO₂'s on silicon 0.9 to 2.3 eV too high. Nine of the alloy channels weren't compared, SiGe among them. The channel's gap, which the barrier for electrons subtracts, is unchecked, as are the density, the permittivity and the bonds.", "properties": {}}, "caveats": ["The potential feels no long-range field, and it sets where the ions near the interface end up, and so the interface's dipole. Melting eight pairs again in r²SCAN moved their mean barriers by up to 0.7 eV, and the standard errors leave that out.", "A stack has a gap if r²SCAN gives it over 0.3 eV at its one k-point. The others are averaged in, and the mean is unsound if they are the majority.", "By our own rule, a cell is partly crystallised if its cations' strongest Bragg peak is over half a perfect crystal's. Glassy ones have 0.15 to 0.4 of it, and some lie between.", "The hybrid's gaps of these glasses can miss those of real films by about 2 eV either way. Silica's is 9.9 eV against a measured 8.9 (Afanas'ev and Stesmans, 2000)."], "this_stack": {"electron_barrier_ev": 1.329, "hole_barrier_ev": 2.378, "r2scan_gap_at_one_k_point_ev": 1.974}, "mean_of_all_stacks": {"electron_barrier_ev": 1.268, "hole_barrier_ev": 2.438, "percent_with_a_gap": 100.0}, "partly_crystallised": false, "strongest_bragg_peak_of_the_cations": 0.341, "mean_atom_of_the_channel_faces": {"bonds_to_insulator_anions": 2.312, "bonds_to_insulator_cations": 0.0, "bonds_along_the_face": 0.0, "share_with_under_four_bonds": 0.0}, "largest_force_left_ev_angstrom": 0.416, "quench_ps": 13.8, "structure_from_learned_potential": {"lattice_angstrom": [[11.355, 0.0, 0.0], [0.0, 11.355, 0.0], [0.0, 0.0, 29.847]], "sites_fractional": [["Ga", 0.0159, 0.0105, 0.4599], ["In", 0.2433, 0.2173, 0.4892], ["Ga", 0.9941, 0.4968, 0.4686], ["In", 0.2583, 0.7756, 0.4924], ["Ga", 0.4884, 0.9944, 0.4771], ["In", 0.7844, 0.2546, 0.4872], ["Ga", 0.4825, 0.4955, 0.4711], ["In", 0.8005, 0.7949, 0.4854], ["P", 0.1174, 0.3577, 0.4315], ["P", 0.3855, 0.1293, 0.4312], ["P", 0.1291, 0.8646, 0.4271], ["P", 0.3784, 0.6399, 0.4318], ["P", 0.617, 0.3661, 0.4334], ["P", 0.8805, 0.1334, 0.4246], ["P", 0.6183, 0.8677, 0.4345], ["P", 0.8868, 0.641, 0.4282], ["Ga", 0.0023, 0.2523, 0.3792], ["In", 0.2555, 0.0027, 0.3809], ["Ga", 0.0039, 0.7511, 0.3792], ["In", 0.2483, 0.4986, 0.3843], ["Ga", 0.5016, 0.2525, 0.3819], ["In", 0.7426, 0.9963, 0.382], ["Ga", 0.5027, 0.7502, 0.3824], ["In", 0.7481, 0.5018, 0.3838], ["P", 0.1144, 0.125, 0.3329], ["P", 0.3856, 0.375, 0.3329], ["P", 0.1144, 0.625, 0.3329], ["P", 0.3856, 0.875, 0.3329], ["P", 0.6144, 0.125, 0.3329], ["P", 0.8856, 0.375, 0.3329], ["P", 0.6144, 0.625, 0.3329], ["P", 0.8856, 0.875, 0.3329], ["Ga", 0.0, 0.0, 0.2853], ["In", 0.25, 0.25, 0.2853], ["Ga", 0.0, 0.5, 0.2853], ["In", 0.25, 0.75, 0.2853], ["Ga", 0.5, 0.0, 0.2853], ["In", 0.75, 0.25, 0.2853], ["Ga", 0.5, 0.5, 0.2853], ["In", 0.75, 0.75, 0.2853], ["P", 0.1144, 0.375, 0.2378], ["P", 0.3856, 0.125, 0.2378], ["P", 0.1144, 0.875, 0.2378], ["P", 0.3856, 0.625, 0.2378], ["P", 0.6144, 0.375, 0.2378], ["P", 0.8856, 0.125, 0.2378], ["P", 0.6144, 0.875, 0.2378], ["P", 0.8856, 0.625, 0.2378], ["Ga", 0.0, 0.25, 0.1902], ["In", 0.25, 0.0, 0.1902], ["Ga", 0.0, 0.75, 0.1902], ["In", 0.25, 0.5, 0.1902], ["Ga", 0.5, 0.25, 0.1902], ["In", 0.75, 0.0, 0.1902], ["Ga", 0.5, 0.75, 0.1902], ["In", 0.75, 0.5, 0.1902], ["P", 0.1144, 0.125, 0.1427], ["P", 0.3856, 0.375, 0.1427], ["P", 0.1144, 0.625, 0.1427], ["P", 0.3856, 0.875, 0.1427], ["P", 0.6144, 0.125, 0.1427], ["P", 0.8856, 0.375, 0.1427], ["P", 0.6144, 0.625, 0.1427], ["P", 0.8856, 0.875, 0.1427], ["Ga", 0.9956, 0.0035, 0.095], ["In", 0.2477, 0.2532, 0.093], ["Ga", 0.0022, 0.4973, 0.0939], ["In", 0.2479, 0.7523, 0.0924], ["Ga", 0.4955, 0.0009, 0.0965], ["In", 0.749, 0.2549, 0.093], ["Ga", 0.4975, 0.4983, 0.0918], ["In", 0.7588, 0.7429, 0.0958], ["P", 0.1273, 0.3944, 0.0438], ["P", 0.3668, 0.1044, 0.0486], ["P", 0.0995, 0.8752, 0.0463], ["P", 0.3847, 0.6271, 0.0427], ["P", 0.6102, 0.3678, 0.0397], ["P", 0.8923, 0.1348, 0.0446], ["P", 0.6279, 0.8825, 0.0526], ["P", 0.8809, 0.6129, 0.0443], ["Ga", 0.0286, 0.2565, 0.9985], ["In", 0.2073, 0.0072, 0.9921], ["Ga", 0.9887, 0.7457, 0.998], ["In", 0.239, 0.5376, 0.9824], ["Ga", 0.4823, 0.2243, 0.0027], ["In", 0.7306, 0.0256, 0.0014], ["Ga", 0.5317, 0.7478, 0.0073], ["In", 0.7346, 0.5114, 0.9908], ["Zr", 0.6109, 0.3706, 0.7623], ["Zr", 0.2417, 0.508, 0.5467], ["O", 0.5487, 0.4954, 0.9085], ["Zr", 0.8415, 0.692, 0.8974], ["Zr", 0.2892, 0.2288, 0.7254], ["O", 0.6137, 0.6386, 0.9726], ["O", 0.8958, 0.096, 0.7141], ["O", 0.1409, 0.1677, 0.9669], ["O", 0.3507, 0.6647, 0.7324], ["Zr", 0.8936, 0.4453, 0.7935], ["O", 0.8142, 0.8574, 0.8654], ["O", 0.8415, 0.6542, 0.5365], ["O", 0.8321, 0.5259, 0.927], ["O", 0.7258, 0.6849, 0.7098], ["O", 0.9331, 0.795, 0.7682], ["Zr", 0.8048, 0.7514, 0.5954], ["Zr", 0.2427, 0.9941, 0.8194], ["O", 0.174, 0.8344, 0.5557], ["Zr", 0.7516, 0.12, 0.7644], ["Zr", 0.1775, 0.5519, 0.7292], ["Zr", 0.9923, 0.0222, 0.5579], ["O", 0.6717, 0.6227, 0.5943], ["O", 0.478, 0.618, 0.6517], ["O", 0.3392, 0.2225, 0.5531], ["O", 0.6068, 0.9849, 0.8797], ["O", 0.6822, 0.2832, 0.8949], ["O", 0.0202, 0.7776, 0.8826], ["O", 0.8475, 0.432, 0.5945], ["O", 0.6672, 0.9635, 0.7851], ["O", 0.5746, 0.0553, 0.5238], ["Zr", 0.6011, 0.9603, 0.5788], ["O", 0.7199, 0.8523, 0.5462], ["O", 0.1884, 0.674, 0.7855], ["O", 0.4015, 0.4687, 0.5936], ["O", 0.8192, 0.054, 0.9406], ["O", 0.1896, 0.1202, 0.8614], ["O", 0.2609, 0.8444, 0.6345], ["Zr", 0.5008, 0.6646, 0.9116], ["Zr", 0.0426, 0.7225, 0.8168], ["O", 0.36, 0.9292, 0.5111], ["Zr", 0.4802, 0.3321, 0.5577], ["O", 0.2899, 0.4303, 0.6974], ["O", 0.5367, 0.7754, 0.7783], ["O", 0.1616, 0.0635, 0.5929], ["Zr", 0.0173, 0.4533, 0.8982], ["O", 0.1599, 0.3819, 0.5877], ["O", 0.5418, 0.5074, 0.7235], ["O", 0.4218, 0.0436, 0.8104], ["Zr", 0.0472, 0.1915, 0.8216], ["O", 0.3878, 0.5813, 0.8384], ["O", 0.861, 0.4272, 0.4975], ["Zr", 0.8094, 0.242, 0.5995], ["O", 0.3661, 0.4119, 0.5053], ["O", 0.1562, 0.1135, 0.7738], ["O", 0.7251, 0.491, 0.7991], ["O", 0.326, 0.8876, 0.7665], ["Zr", 0.2764, 0.8212, 0.7033], ["O", 0.7987, 0.2581, 0.6658], ["O", 0.3372, 0.2405, 0.6536], ["Zr", 0.6431, 0.8516, 0.84], ["O", 0.8789, 0.7975, 0.9535], ["O", 0.5183, 0.8246, 0.952], ["O", 0.4001, 0.0874, 0.7137], ["Zr", 0.3117, 0.9424, 0.5794], ["Zr", 0.0027, 0.9611, 0.7482], ["Zr", 0.4988, 0.969, 0.7519], ["O", 0.1401, 0.9312, 0.7114], ["O", 0.477, 0.8229, 0.5817], ["O", 0.9604, 0.856, 0.5923], ["Zr", 0.4841, 0.9905, 0.9263], ["O", 0.679, 0.3143, 0.5476], ["Zr", 0.198, 0.787, 0.917], ["O", 0.0865, 0.9254, 0.9405], ["O", 0.4684, 0.8516, 0.6982], ["O", 0.6757, 0.6738, 0.8727], ["O", 0.3579, 0.2667, 0.7847], ["O", 0.3715, 0.29, 0.9664], ["O", 0.253, 0.8244, 0.8529], ["O", 0.5381, 0.3089, 0.6221], ["Zr", 0.0123, 0.4712, 0.62], ["O", 0.4039, 0.1326, 0.8969], ["O", 0.342, 0.6541, 0.5416], ["O", 0.9571, 0.1134, 0.8774], ["Zr", 0.368, 0.7317, 0.8067], ["Zr", 0.8375, 0.2164, 0.9087], ["Zr", 0.5442, 0.6879, 0.7134], ["Zr", 0.7933, 0.0106, 0.663], ["O", 0.9293, 0.6565, 0.6389], ["O", 0.3281, 0.6584, 0.9322], ["O", 0.8814, 0.167, 0.5412], ["O", 0.1066, 0.3382, 0.8587], ["O", 0.6446, 0.063, 0.7055], ["O", 0.0814, 0.911, 0.8084], ["Zr", 0.2539, 0.4649, 0.8385], ["Zr", 0.4577, 0.2154, 0.8359], ["O", 0.9265, 0.9291, 0.5034], ["O", 0.5684, 0.0973, 0.9733], ["O", 0.132, 0.5994, 0.5963], ["O", 0.1933, 0.4374, 0.7779], ["O", 0.8984, 0.8767, 0.6915], ["O", 0.7097, 0.8735, 0.6314], ["Zr", 0.5164, 0.1535, 0.6598], ["O", 0.9956, 0.2816, 0.6259], ["O", 0.1045, 0.0907, 0.5046], ["O", 0.9969, 0.3079, 0.7686], ["O", 0.3099, 0.9237, 0.9413], ["Zr", 0.1813, 0.2247, 0.621], ["Zr", 0.8959, 0.7028, 0.7096], ["Zr", 0.1013, 0.762, 0.6166], ["O", 0.3461, 0.338, 0.8697], ["O", 0.5646, 0.5226, 0.5278], ["Zr", 0.2601, 0.2483, 0.9189], ["O", 0.1338, 0.5721, 0.8684], ["O", 0.9785, 0.5765, 0.7568], ["O", 0.602, 0.1931, 0.7883], ["Zr", 0.9392, 0.9458, 0.9063], ["O", 0.1341, 0.6998, 0.6867], ["O", 0.1671, 0.4141, 0.9364], ["Zr", 0.6699, 0.4471, 0.8683], ["Zr", 0.9552, 0.2725, 0.6985], ["O", 0.1302, 0.2116, 0.689], ["O", 0.8836, 0.3549, 0.8565], ["O", 0.6692, 0.1046, 0.6165], ["Zr", 0.446, 0.4329, 0.6669], ["O", 0.1167, 0.5481, 0.5047], ["O", 0.9393, 0.3147, 0.9488], ["O", 0.9197, 0.5879, 0.8461], ["O", 0.8988, 0.0732, 0.6156], ["O", 0.5101, 0.2945, 0.7078], ["Zr", 0.7474, 0.5034, 0.545], ["O", 0.0305, 0.4504, 0.6853], ["O", 0.4447, 0.0369, 0.6131], ["O", 0.9035, 0.0863, 0.7961], ["Zr", 0.4917, 0.6442, 0.5838], ["O", 0.7813, 0.3088, 0.7523], ["O", 0.4791, 0.7934, 0.8621], ["O", 0.1077, 0.6713, 0.9646], ["O", 0.5474, 0.3804, 0.8257]]}, "structure_after_r2scan": {"lattice_angstrom": [[11.355, 0.0, 0.0], [0.0, 11.355, 0.0], [0.0, 0.0, 29.847]], "sites_fractional": [["Ga", 0.0114, 0.0092, 0.4605], ["In", 0.2372, 0.2109, 0.4879], ["Ga", 0.9983, 0.4999, 0.4684], ["In", 0.2588, 0.7718, 0.4915], ["Ga", 0.4864, 0.9947, 0.4776], ["In", 0.7823, 0.2591, 0.4869], ["Ga", 0.493, 0.5016, 0.4715], ["In", 0.7977, 0.7958, 0.4855], ["P", 0.1181, 0.3573, 0.4318], ["P", 0.3858, 0.1308, 0.431], ["P", 0.1269, 0.8648, 0.4279], ["P", 0.3794, 0.6398, 0.4317], ["P", 0.6205, 0.3676, 0.4324], ["P", 0.8792, 0.1345, 0.425], ["P", 0.6164, 0.8676, 0.4349], ["P", 0.8881, 0.6429, 0.4285], ["Ga", 0.002, 0.2517, 0.3793], ["In", 0.2549, 0.0021, 0.3813], ["Ga", 0.004, 0.7519, 0.3789], ["In", 0.2494, 0.4989, 0.3845], ["Ga", 0.5029, 0.2539, 0.3817], ["In", 0.7418, 0.9959, 0.3823], ["Ga", 0.5022, 0.7504, 0.3821], ["In", 0.7503, 0.5032, 0.3836], ["P", 0.1144, 0.125, 0.3329], ["P", 0.3856, 0.375, 0.3329], ["P", 0.1144, 0.625, 0.3329], ["P", 0.3856, 0.875, 0.3329], ["P", 0.6144, 0.125, 0.3329], ["P", 0.8856, 0.375, 0.3329], ["P", 0.6144, 0.625, 0.3329], ["P", 0.8856, 0.875, 0.3329], ["Ga", 0.0, 0.0, 0.2853], ["In", 0.25, 0.25, 0.2853], ["Ga", 0.0, 0.5, 0.2853], ["In", 0.25, 0.75, 0.2853], ["Ga", 0.5, 0.0, 0.2853], ["In", 0.75, 0.25, 0.2853], ["Ga", 0.5, 0.5, 0.2853], ["In", 0.75, 0.75, 0.2853], ["P", 0.1144, 0.375, 0.2378], ["P", 0.3856, 0.125, 0.2378], ["P", 0.1144, 0.875, 0.2378], ["P", 0.3856, 0.625, 0.2378], ["P", 0.6144, 0.375, 0.2378], ["P", 0.8856, 0.125, 0.2378], ["P", 0.6144, 0.875, 0.2378], ["P", 0.8856, 0.625, 0.2378], ["Ga", 0.0, 0.25, 0.1902], ["In", 0.25, 0.0, 0.1902], ["Ga", 0.0, 0.75, 0.1902], ["In", 0.25, 0.5, 0.1902], ["Ga", 0.5, 0.25, 0.1902], ["In", 0.75, 0.0, 0.1902], ["Ga", 0.5, 0.75, 0.1902], ["In", 0.75, 0.5, 0.1902], ["P", 0.1144, 0.125, 0.1427], ["P", 0.3856, 0.375, 0.1427], ["P", 0.1144, 0.625, 0.1427], ["P", 0.3856, 0.875, 0.1427], ["P", 0.6144, 0.125, 0.1427], ["P", 0.8856, 0.375, 0.1427], ["P", 0.6144, 0.625, 0.1427], ["P", 0.8856, 0.875, 0.1427], ["Ga", 0.9956, 0.0041, 0.0942], ["In", 0.2505, 0.2506, 0.0925], ["Ga", 0.0021, 0.4971, 0.0943], ["In", 0.2472, 0.7523, 0.0925], ["Ga", 0.4952, 0.002, 0.0956], ["In", 0.7521, 0.2515, 0.093], ["Ga", 0.4976, 0.4978, 0.0922], ["In", 0.7594, 0.742, 0.0958], ["P", 0.1292, 0.3957, 0.0445], ["P", 0.3653, 0.1007, 0.0459], ["P", 0.0965, 0.8737, 0.0453], ["P", 0.3842, 0.6272, 0.0435], ["P", 0.6121, 0.3671, 0.0422], ["P", 0.8919, 0.1324, 0.042], ["P", 0.6328, 0.8863, 0.0527], ["P", 0.8802, 0.6094, 0.0445], ["Ga", 0.0302, 0.2581, 0.9994], ["In", 0.1965, 0.0, 0.9872], ["Ga", 0.9811, 0.7451, 0.9975], ["In", 0.2342, 0.542, 0.9836], ["Ga", 0.4903, 0.2248, 0.0042], ["In", 0.734, 0.0173, 0.9959], ["Ga", 0.5344, 0.748, 0.0109], ["In", 0.7344, 0.504, 0.9913], ["Zr", 0.5564, 0.3645, 0.7732], ["Zr", 0.2483, 0.5097, 0.5447], ["O", 0.5241, 0.4934, 0.9105], ["Zr", 0.8304, 0.6891, 0.8995], ["Zr", 0.3002, 0.2676, 0.7186], ["O", 0.6132, 0.6357, 0.9759], ["O", 0.8833, 0.095, 0.7163], ["O", 0.15, 0.173, 0.9686], ["O", 0.3381, 0.6622, 0.7283], ["Zr", 0.8432, 0.4341, 0.7934], ["O", 0.8008, 0.8475, 0.8622], ["O", 0.8468, 0.6584, 0.5367], ["O", 0.823, 0.5205, 0.9261], ["O", 0.7145, 0.6969, 0.7047], ["O", 0.9426, 0.7666, 0.7689], ["Zr", 0.8054, 0.7516, 0.5953], ["Zr", 0.2042, 0.9782, 0.8048], ["O", 0.1802, 0.8251, 0.5563], ["Zr", 0.7235, 0.1224, 0.7645], ["Zr", 0.1824, 0.5438, 0.7187], ["Zr", 0.9857, 0.028, 0.5588], ["O", 0.6797, 0.6186, 0.5953], ["O", 0.4871, 0.6232, 0.6498], ["O", 0.3277, 0.2196, 0.5529], ["O", 0.5736, 0.9697, 0.8767], ["O", 0.6868, 0.2955, 0.9243], ["O", 0.0078, 0.7547, 0.8862], ["O", 0.8478, 0.4287, 0.5928], ["O", 0.646, 0.9513, 0.7838], ["O", 0.5694, 0.0607, 0.5247], ["Zr", 0.6008, 0.9624, 0.5788], ["O", 0.7126, 0.8489, 0.5459], ["O", 0.1653, 0.6156, 0.782], ["O", 0.4203, 0.4684, 0.5913], ["O", 0.8173, 0.0417, 0.9341], ["O", 0.187, 0.1245, 0.8419], ["O", 0.2477, 0.8564, 0.6374], ["Zr", 0.4991, 0.6639, 0.918], ["Zr", 0.0456, 0.7059, 0.8216], ["O", 0.3566, 0.9299, 0.5108], ["Zr", 0.4789, 0.3182, 0.5588], ["O", 0.3054, 0.4412, 0.6874], ["O", 0.535, 0.7426, 0.7818], ["O", 0.1589, 0.0607, 0.591], ["Zr", 0.0105, 0.4532, 0.8935], ["O", 0.1638, 0.3822, 0.5826], ["O", 0.5399, 0.5072, 0.7251], ["O", 0.3833, 0.0349, 0.8112], ["Zr", 0.021, 0.1872, 0.8189], ["O", 0.381, 0.5378, 0.8157], ["O", 0.8656, 0.43, 0.4974], ["Zr", 0.8071, 0.2454, 0.6019], ["O", 0.3852, 0.4118, 0.5073], ["O", 0.0908, 0.0938, 0.7675], ["O", 0.6768, 0.4806, 0.8109], ["O", 0.3315, 0.8687, 0.7695], ["Zr", 0.2719, 0.8194, 0.7049], ["O", 0.8153, 0.2729, 0.6683], ["O", 0.3463, 0.2489, 0.6467], ["Zr", 0.6259, 0.8357, 0.8387], ["O", 0.8675, 0.7879, 0.9543], ["O", 0.5136, 0.8266, 0.9559], ["O", 0.3868, 0.0966, 0.7129], ["Zr", 0.3096, 0.9393, 0.5792], ["Zr", 0.9681, 0.9515, 0.7549], ["Zr", 0.4801, 0.9858, 0.7544], ["O", 0.1345, 0.9029, 0.7357], ["O", 0.4746, 0.8272, 0.5822], ["O", 0.9612, 0.8593, 0.5932], ["Zr", 0.4716, 0.988, 0.929], ["O", 0.668, 0.3239, 0.5445], ["Zr", 0.1897, 0.777, 0.9146], ["O", 0.0791, 0.9235, 0.9336], ["O", 0.4623, 0.8548, 0.702], ["O", 0.6602, 0.6785, 0.8792], ["O", 0.3715, 0.3022, 0.7829], ["O", 0.3852, 0.3176, 0.972], ["O", 0.2178, 0.7919, 0.8435], ["O", 0.5555, 0.3081, 0.6231], ["Zr", 0.015, 0.4643, 0.6166], ["O", 0.3853, 0.1386, 0.9047], ["O", 0.3481, 0.6546, 0.5418], ["O", 0.963, 0.118, 0.8777], ["Zr", 0.3641, 0.7083, 0.8061], ["Zr", 0.8371, 0.216, 0.9132], ["Zr", 0.5411, 0.6894, 0.7145], ["Zr", 0.79, 0.0085, 0.6644], ["O", 0.9282, 0.6561, 0.6379], ["O", 0.3205, 0.6557, 0.932], ["O", 0.8727, 0.1715, 0.5428], ["O", 0.0755, 0.3487, 0.8463], ["O", 0.6383, 0.0659, 0.7036], ["O", 0.0342, 0.9154, 0.8241], ["Zr", 0.2329, 0.4434, 0.8215], ["Zr", 0.4127, 0.1959, 0.8387], ["O", 0.9215, 0.932, 0.505], ["O", 0.5657, 0.0931, 0.9733], ["O", 0.1334, 0.5958, 0.5944], ["O", 0.1836, 0.3905, 0.7571], ["O", 0.8882, 0.8764, 0.6965], ["O", 0.7095, 0.8753, 0.6302], ["Zr", 0.5123, 0.1529, 0.6594], ["O", 0.005, 0.2779, 0.6223], ["O", 0.0973, 0.0923, 0.5047], ["O", 0.9535, 0.3008, 0.766], ["O", 0.3015, 0.9137, 0.9375], ["Zr", 0.1901, 0.2246, 0.6149], ["Zr", 0.8842, 0.6897, 0.7087], ["Zr", 0.0994, 0.7585, 0.6153], ["O", 0.3089, 0.332, 0.8668], ["O", 0.5805, 0.56, 0.5214], ["Zr", 0.2685, 0.2721, 0.9295], ["O", 0.136, 0.5621, 0.8647], ["O", 0.9005, 0.543, 0.7466], ["O", 0.5538, 0.1605, 0.7829], ["Zr", 0.9403, 0.9424, 0.8931], ["O", 0.1305, 0.698, 0.6848], ["O", 0.1574, 0.4191, 0.9361], ["Zr", 0.6536, 0.4228, 0.8791], ["Zr", 0.9714, 0.261, 0.699], ["O", 0.1467, 0.2137, 0.6853], ["O", 0.8493, 0.3391, 0.8588], ["O", 0.6698, 0.1071, 0.6172], ["Zr", 0.4697, 0.4406, 0.6629], ["O", 0.1282, 0.5543, 0.5015], ["O", 0.9476, 0.3135, 0.9484], ["O", 0.9133, 0.5749, 0.8444], ["O", 0.8967, 0.0759, 0.6181], ["O", 0.4942, 0.2976, 0.7078], ["Zr", 0.7494, 0.5084, 0.5431], ["O", 0.0462, 0.4499, 0.6812], ["O", 0.4437, 0.0398, 0.6124], ["O", 0.8664, 0.0751, 0.7996], ["Zr", 0.5008, 0.6492, 0.5811], ["O", 0.7247, 0.3037, 0.7626], ["O", 0.4562, 0.7661, 0.8617], ["O", 0.1064, 0.6764, 0.9658], ["O", 0.5511, 0.3128, 0.843]]}, "definitions": "The barrier for holes is the channel's valence edge less the insulator's, and that for electrons is the insulator's conduction edge less the channel's. By our own rule, the glass's valence edge passes over one filled level for every 20 anions, which in oxides usually puts it 0.2 to 0.7 eV under the highest, and with nitrogen can put it further. Its conduction edge passes over up to as many empty levels that are spread over fewer than ten atoms.", "run_times": ["r²SCAN and HSE06 on the channel's crystal in our DFT code (8 atoms): 85 s on 16 vCPUs (Intel Xeon).", "melt, quench and vibrations of the glass with PET-MAD, 6 runs (99 atoms): 888 to 1,535 s each on 4 vCPUs (AMD EPYC, Intel Xeon).", "r²SCAN relaxation of the glass in our DFT code, 6 runs (99 atoms): 70 to 394 s each on 16 vCPUs (AMD EPYC, Intel Xeon).", "levels of the glass in our DFT code, once with HSE06 and twice with dielectric-dependent PBE0, 6 runs (99 atoms): 195 to 486 s each on 16 vCPUs (AMD EPYC, Intel Xeon).", "melt and quench of the insulator on the channel with PET-MAD, 10 runs (226 atoms): 668 to 1,276 s each on 16 vCPUs (AMD EPYC, Intel Xeon).", "r²SCAN relaxation of the stack in our DFT code, 10 runs (226 atoms): 157 to 499 s each on 16 vCPUs (AMD EPYC, Intel Xeon)."]}